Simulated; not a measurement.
{"formula": "CuAl", "space_group": "C2/m", "property": "dilute substitutional solute", "of": {"solute": "Zn"}, "method": {"name": "r²SCAN supercell, relaxed in a fixed cell and corrected for its strain", "program": "dft", "known_error": "In pure non-magnetic metals, plain r²SCAN missed 22 measured heats of solution by 0.13 eV on average and up to 0.5, 32 changes of volume by 0.6 Å³ and up to 3.8, with transition metals' the worst, and 18 bindings with a vacancy by 0.07 eV and up to 0.2, and all three heats at saturation were 0.3 to 0.7 eV too high; no compound was checked."}, "notes": ["One atom of Zn took the place of one of Al or Cu in a supercell of 80 atoms that repeats every 10.6 Å, and the atoms were relaxed in the fixed cell. Each of six unlike sites was calculated.", "An element's sites are numbered in the order in which the structure lists them."], "structure": {"cell": {"a": 11.989, "b": 4.064, "c": 6.859, "beta": 124.98}, "sites": [["Cu", "2a", 0, 0, 0], ["Cu", "4i", 0.1088, 0, 0.4455], ["Cu", "4i", 0.2579, 0, 0.2753], ["Al", "2d", 0, 0.5, 0.5], ["Al", "4i", 0.1557, 0, 0.8499], ["Al", "4i", 0.3773, 0, 0.7591]], "relaxed_in": "r²SCAN", "starting_structure": "a measured one from the Crystallography Open Database"}, "values": {"replaces": "Al", "site": ["Al", "2d", 0, 0.5, 0.5], "heat_of_solution_from_its_element_eV": -0.16, "chemical_potential_of_the_replaced_atom_for_that_heat_from_its_element_eV": -0.26, "heat_of_solution_at_saturation_eV": -0.09, "change_of_volume_Å3_per_solute_atom": -1.0}, "ground_state": {"method": "r²SCAN", "program": "dft", "energy_above_hull_meV_per_atom": 0, "magnetic_order": "none"}, "notes_on_the_results": {"notes": ["Its heat of solution on Al1 is −0.16 eV, counted from hcp Zn (space group P6_3/mmc), so dissolving it gives off heat. That is for the growth of the host that favours the solute most, with a chemical potential, counted from the element at 0 K, of −0.26 eV for Al, in equilibrium with solid Cu₉Al₄ from the Materials Project. The heat would be −0.01 eV on Al2, 0.05 eV on Al3, 0.23 eV on Cu1, 0.33 eV on Cu2 and 0.38 eV on Cu3, in the growth that favours each. So those differences needn't be site preferences. The Zn prefers the site of Al1 to that of Cu1 by 0.49 eV where the host is grown poorest in Al, and the site of Al1 to that of Cu1 by 0.28 eV where it is poorest in Cu. At saturation the heat on Al1 is −0.09 eV, with chemical potentials, counted from the elements at 0 K, of −0.07 eV for Zn and −0.26 eV for Al, in equilibrium with solid Cu₉Al₄ from the Materials Project and solid Cu₅Zn₈ from the Materials Project. With little or no cost even then, it may dissolve far beyond the dilute limit, or form a compound that isn't listed.", "With the Zn on Al1, relaxing moves the nearest atoms: 6 Cu by 0.01 Å outwards. The Zn stays on the site, and as nearest neighbours has 6 Cu at 2.39 to 2.56 Å and 6 Al at 2.86 Å. By the cell's stress and the host's bulk modulus, each atom of Zn would shrink the crystal by 1.0 Å³, or 7% of a mean atom's volume. This state has no moments, and no run started with one on the solute.", "On Al2 the Zn would change the volume by −0.8 Å³, and has 6 Cu at 2.45 to 2.68 Å and 4 Al at 2.80 to 2.83 Å. On Al3 it would change the volume by −0.5 Å³, and has 8 Cu at 2.50 to 2.78 Å and 2 Al at 2.86 Å. On Cu1 it would change the volume by +3.6 Å³, and has 4 Cu at 2.53 Å and 6 Al at 2.56 to 2.69 Å. On Cu2 it would change the volume by +3.3 Å³, and has 4 Cu at 2.50 to 2.60 Å and 7 Al at 2.58 to 2.70 Å.", "No site between the atoms was calculated. Each cell was relaxed again after the Zn had been pushed 0.3 Å off its place, so that no symmetry could hold it. That gained no more than 0.02 eV. A lower form may still have been missed. Zero-point motion and the entropy of vibrations are left out."]}, "run_times": {"this_property": ["Choice of a supercell: 3 s on 16 vCPUs (AMD EPYC).", "r²SCAN single point (10 atoms, 1,176 k-points): 2.4 min on 4 vCPUs (Intel Xeon 6975P-C).", "r²SCAN single point, 14 runs: from 34 s (10 atoms, 1,176 k-points) to 5.3 min (80 atoms, 147 k-points) on 16 vCPUs (AMD EPYC), summing to 36 min.", "r²SCAN relaxation in a fixed cell, 18 runs (80 atoms, 16 k-points): from 40 s (4 steps) to 2.1 min (5 steps) on 16 vCPUs (AMD EPYC), summing to 22 min.", "Together these used 16 vCPU-hours.", "Its runs, timed or not, include those on the perfect crystal, but not any shared ones behind its elements' energies and its competing phases."]}}